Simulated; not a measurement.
{"material": "amorphous Y₀.₇Al₀.₃O₁.₀₉N₀.₂₇ on GaSb", "family": "amorphous insulators on silicon, germanium and other cubic channels", "design": {"channel": "GaSb", "host": "Y", "guest": "Al", "share": 0.3, "nitrogen": 0.2}, "what": "one cell of amorphous Y₀.₇Al₀.₃O₁.₀₉N₀.₂₇", "formula": "Al13Y31N12O48", "method": "Quenched from the melt with the learned potential PET-MAD, which also gave the vibrations, and relaxed with its cell in r²SCAN (our DFT code). The gap with vibrations is from one snapshot, so its difference from the gap at rest is noisy. A gap is at Γ. It passes over one filled level for every 20 anions, and up to as many empty ones that are spread over fewer than ten atoms. The optical permittivity is from r²SCAN in VASP.", "check_against_measurements": {"summary": "This method failed its check, against internal photoemission from one group on 12 channels and photoemission from seven groups on silicon. Between channels, a change in the insulator's conduction edge over the channel's valence edge was 0.68 eV off (root mean square), where 0.5 was allowed and predicting no change gives 0.70. A change of insulator was 0.69 eV off for electrons, against 0.64, and 0.87 for holes, against 0.92. Without silica, both were about twice as far off as predicting no change. Against internal photoemission, the conduction edges of insulators other than silica lay 0.5 eV too low on silicon, on average, and 0.5 eV too high on germanium. Barriers for holes were 0.7 eV too high on average, and Al₂O₃'s and HfO₂'s on silicon 0.9 to 2.3 eV too high. Nine of the alloy channels weren't compared, SiGe among them. The channel's gap, which the barrier for electrons subtracts, is unchecked, as are the density, the permittivity and the bonds.", "properties": {}}, "caveats": ["By our own rule, a cell is partly crystallised if its cations' strongest Bragg peak is over half a perfect crystal's. Glassy ones have 0.15 to 0.4 of it, and some lie between.", "The hybrid's gaps of these glasses can miss those of real films by about 2 eV either way. Silica's is 9.9 eV against a measured 8.9 (Afanas'ev and Stesmans, 2000)."], "quench_ps": 13.8, "partly_crystallised": false, "density_g_cm3": 4.689, "optical_permittivity_zz": 4.038, "gap_ev": {"r2scan": 3.353, "hse06": 4.144, "dielectric_dependent_pbe0": 4.851, "dielectric_dependent_pbe0_with_vibrations": 4.413}, "cations": {"Al": {"anions_around": 4.154, "median_bond_angstrom": 1.816}, "Y": {"anions_around": 6.516, "median_bond_angstrom": 2.325}}, "largest_force_left_ev_angstrom": 0.034, "structure_from_learned_potential": {"lattice_angstrom": [[11.31, 0.0, 0.0], [0.0, 11.31, 0.0], [0.0, 0.0, 11.31]], "sites_fractional": [["O", 0.2375, 0.0347, 0.9237], ["Al", 0.4988, 0.5604, 0.919], ["Y", 0.3277, 0.9513, 0.087], ["O", 0.6314, 0.3466, 0.6708], ["Al", 0.3711, 0.3003, 0.9818], ["Y", 0.3266, 0.6379, 0.1543], ["O", 0.1229, 0.9372, 0.4242], ["Al", 0.0045, 0.6514, 0.4302], ["O", 0.7304, 0.8412, 0.5746], ["O", 0.9032, 0.0438, 0.3157], ["Y", 0.2971, 0.7291, 0.8505], ["O", 0.5969, 0.0462, 0.742], ["N", 0.0299, 0.4367, 0.6469], ["O", 0.7001, 0.8104, 0.8258], ["Y", 0.1066, 0.4464, 0.2], ["Y", 0.5178, 0.8147, 0.3077], ["O", 0.3035, 0.305, 0.5989], ["O", 0.0022, 0.5025, 0.0397], ["Y", 0.1269, 0.8464, 0.2548], ["O", 0.9387, 0.9461, 0.8788], ["O", 0.6799, 0.6585, 0.3949], ["Y", 0.489, 0.6833, 0.6138], ["O", 0.4681, 0.4293, 0.9885], ["Y", 0.415, 0.1589, 0.2943], ["N", 0.1418, 0.6798, 0.5145], ["O", 0.952, 0.7736, 0.3487], ["O", 0.0321, 0.2678, 0.2092], ["O", 0.8907, 0.6316, 0.542], ["O", 0.4534, 0.8361, 0.4896], ["O", 0.8711, 0.6089, 0.8009], ["Y", 0.129, 0.1698, 0.0418], ["Y", 0.8305, 0.4485, 0.6933], ["Y", 0.0836, 0.4308, 0.8799], ["O", 0.1334, 0.6175, 0.8545], ["O", 0.0946, 0.3057, 0.4536], ["N", 0.7422, 0.0971, 0.5114], ["O", 0.6868, 0.9227, 0.3384], ["Y", 0.6334, 0.2214, 0.8214], ["O", 0.847, 0.7029, 0.0531], ["Y", 0.0958, 0.9921, 0.7666], ["Y", 0.0351, 0.6835, 0.6886], ["O", 0.4932, 0.3403, 0.346], ["O", 0.6783, 0.2451, 0.0116], ["O", 0.1758, 0.823, 0.7296], ["O", 0.4152, 0.8288, 0.7269], ["Y", 0.5609, 0.3672, 0.1546], ["Al", 0.7501, 0.6938, 0.5266], ["O", 0.1871, 0.0429, 0.1903], ["Y", 0.2137, 0.4931, 0.497], ["Y", 0.0404, 0.7061, 0.0186], ["Al", 0.7298, 0.6675, 0.79], ["O", 0.1272, 0.651, 0.1856], ["Y", 0.0885, 0.1349, 0.3521], ["Y", 0.123, 0.2435, 0.6424], ["N", 0.431, 0.2077, 0.1037], ["Y", 0.6168, 0.8011, 0.9953], ["O", 0.8718, 0.3693, 0.8706], ["O", 0.2267, 0.7914, 0.0193], ["Y", 0.599, 0.0831, 0.098], ["Y", 0.798, 0.948, 0.7457], ["N", 0.9238, 0.1469, 0.0203], ["N", 0.4131, 0.5243, 0.5235], ["O", 0.4946, 0.953, 0.9779], ["N", 0.7366, 0.4625, 0.1831], ["Y", 0.6422, 0.2729, 0.4602], ["Al", 0.8574, 0.1734, 0.5917], ["O", 0.7505, 0.9488, 0.063], ["O", 0.6769, 0.6182, 0.6506], ["Al", 0.9132, 0.2156, 0.8751], ["O", 0.8403, 0.3261, 0.5244], ["O", 0.4444, 0.6854, 0.9923], ["Y", 0.5864, 0.9794, 0.5563], ["Al", 0.7512, 0.0647, 0.3487], ["Y", 0.9353, 0.9315, 0.4878], ["Al", 0.9021, 0.9866, 0.0238], ["Al", 0.9781, 0.3989, 0.4895], ["Al", 0.6541, 0.5917, 0.252], ["O", 0.821, 0.1672, 0.7526], ["O", 0.4902, 0.1467, 0.502], ["N", 0.494, 0.5669, 0.245], ["Y", 0.8188, 0.8243, 0.2122], ["Al", 0.3393, 0.1572, 0.548], ["O", 0.2739, 0.4802, 0.3086], ["N", 0.2719, 0.0547, 0.6522], ["Y", 0.3995, 0.0279, 0.8058], ["N", 0.2144, 0.3494, 0.0064], ["N", 0.6792, 0.1863, 0.2685], ["O", 0.4269, 0.5707, 0.7798], ["O", 0.9865, 0.887, 0.1161], ["Al", 0.4271, 0.4832, 0.364], ["Y", 0.8368, 0.2592, 0.1618], ["O", 0.4331, 0.2431, 0.8361], ["O", 0.4766, 0.9883, 0.2264], ["O", 0.9538, 0.8625, 0.6645], ["Y", 0.4429, 0.4001, 0.6825], ["O", 0.2705, 0.1474, 0.4108], ["O", 0.0645, 0.2162, 0.8299], ["Y", 0.8119, 0.5234, 0.0116], ["Y", 0.2558, 0.866, 0.5536], ["O", 0.6469, 0.7351, 0.175], ["O", 0.3275, 0.8046, 0.2412], ["O", 0.0075, 0.504, 0.3754], ["O", 0.6503, 0.5905, 0.9025], ["N", 0.9995, 0.1015, 0.5848]]}, "structure_after_r2scan": {"lattice_angstrom": [[11.37, 0.225, -0.219], [0.225, 11.089, -0.121], [-0.219, -0.121, 11.366]], "sites_fractional": [["O", 0.2459, 0.0438, 0.9228], ["Al", 0.5037, 0.5721, 0.9192], ["Y", 0.3371, 0.9449, 0.0809], ["O", 0.6281, 0.3493, 0.6881], ["Al", 0.3746, 0.314, 0.9867], ["Y", 0.3427, 0.6226, 0.1406], ["O", 0.1422, 0.9406, 0.4135], ["Al", 0.0035, 0.6322, 0.4227], ["O", 0.6612, 0.8246, 0.5839], ["O", 0.9101, 0.0232, 0.3342], ["Y", 0.2895, 0.7328, 0.8417], ["O", 0.5904, 0.0504, 0.74], ["N", 0.0318, 0.4306, 0.658], ["O", 0.7013, 0.8151, 0.824], ["Y", 0.1173, 0.4503, 0.1882], ["Y", 0.5218, 0.8126, 0.3089], ["O", 0.2864, 0.3254, 0.6061], ["O", 0.0038, 0.5094, 0.0349], ["Y", 0.141, 0.8342, 0.2451], ["O", 0.9344, 0.9113, 0.8708], ["O", 0.6944, 0.6707, 0.3971], ["Y", 0.5067, 0.7008, 0.6154], ["O", 0.4616, 0.4527, 0.0027], ["Y", 0.3923, 0.1718, 0.2852], ["N", 0.1323, 0.6778, 0.5149], ["O", 0.9631, 0.7573, 0.3382], ["O", 0.0384, 0.2689, 0.1985], ["O", 0.8891, 0.5768, 0.5171], ["O", 0.4384, 0.8431, 0.4829], ["O", 0.8823, 0.6042, 0.8118], ["Y", 0.1358, 0.1761, 0.0403], ["Y", 0.8132, 0.4389, 0.7026], ["Y", 0.079, 0.4313, 0.8744], ["O", 0.138, 0.6147, 0.8471], ["O", 0.0256, 0.2593, 0.4703], ["N", 0.7363, 0.087, 0.5213], ["O", 0.6868, 0.9279, 0.3235], ["Y", 0.6337, 0.221, 0.8337], ["O", 0.8432, 0.7136, 0.0444], ["Y", 0.09, 0.9936, 0.7986], ["Y", 0.0292, 0.6593, 0.6813], ["O", 0.4987, 0.3445, 0.3424], ["O", 0.6814, 0.2425, 0.0249], ["O", 0.1509, 0.8278, 0.7205], ["O", 0.399, 0.8367, 0.7226], ["Y", 0.569, 0.3711, 0.1623], ["Al", 0.7641, 0.6972, 0.5378], ["O", 0.2086, 0.0559, 0.1869], ["Y", 0.2221, 0.4936, 0.4903], ["Y", 0.0354, 0.7114, 0.0016], ["Al", 0.7412, 0.6687, 0.7971], ["O", 0.1432, 0.6501, 0.1674], ["Y", 0.0868, 0.1319, 0.3354], ["Y", 0.1138, 0.2301, 0.642], ["N", 0.44, 0.2211, 0.1068], ["Y", 0.629, 0.8066, 0.9947], ["O", 0.8628, 0.3676, 0.8816], ["O", 0.2134, 0.8061, 0.0004], ["Y", 0.6017, 0.0818, 0.1188], ["Y", 0.7881, 0.9421, 0.7209], ["N", 0.9351, 0.1337, 0.0107], ["N", 0.422, 0.5326, 0.5241], ["O", 0.5015, 0.9641, 0.9804], ["N", 0.7485, 0.4633, 0.1874], ["Y", 0.6419, 0.2746, 0.4626], ["Al", 0.8562, 0.1629, 0.599], ["O", 0.7557, 0.9552, 0.0632], ["O", 0.6967, 0.6092, 0.6567], ["Al", 0.9122, 0.2139, 0.875], ["O", 0.8268, 0.3225, 0.5438], ["O", 0.4465, 0.7031, 0.9889], ["Y", 0.5632, 0.992, 0.5529], ["Al", 0.7594, 0.0603, 0.3611], ["Y", 0.9724, 0.9129, 0.4884], ["Al", 0.9024, 0.9752, 0.0138], ["Al", 0.9633, 0.4065, 0.502], ["Al", 0.6673, 0.5956, 0.2584], ["O", 0.8135, 0.1667, 0.7575], ["O", 0.4786, 0.169, 0.4985], ["N", 0.5059, 0.5754, 0.2532], ["Y", 0.8248, 0.8281, 0.214], ["Al", 0.3317, 0.1802, 0.5428], ["O", 0.2858, 0.4834, 0.3039], ["N", 0.2798, 0.0695, 0.6433], ["Y", 0.4018, 0.0412, 0.8072], ["N", 0.2173, 0.3599, 0.0129], ["N", 0.6998, 0.1923, 0.2784], ["O", 0.4322, 0.5796, 0.7797], ["O", 0.9927, 0.8862, 0.1167], ["Al", 0.4362, 0.4928, 0.3661], ["Y", 0.8378, 0.26, 0.159], ["O", 0.4346, 0.2564, 0.8433], ["O", 0.4708, 0.9968, 0.2338], ["O", 0.8811, 0.793, 0.6087], ["Y", 0.4428, 0.4086, 0.6823], ["O", 0.253, 0.193, 0.4082], ["O", 0.0629, 0.2193, 0.833], ["Y", 0.8148, 0.5264, 0.0179], ["Y", 0.2605, 0.8742, 0.5642], ["O", 0.6545, 0.7344, 0.1732], ["O", 0.3372, 0.7988, 0.2221], ["O", 0.0386, 0.48, 0.3787], ["O", 0.6548, 0.5936, 0.9022], ["N", 0.985, 0.0597, 0.6311]]}, "run_times": ["r²SCAN and HSE06 on the channel's crystal in our DFT code (8 atoms): 64 s on 16 vCPUs (AMD EPYC).", "melt, quench and vibrations of the glass with PET-MAD, 6 runs (104 atoms): 1,314 to 2,002 s each on 4 vCPUs (AMD EPYC, Intel Xeon).", "r²SCAN relaxation of the glass in our DFT code, 6 runs (104 atoms): 103 to 409 s each on 16 vCPUs (AMD EPYC, Intel Xeon).", "levels of the glass in our DFT code, once with HSE06 and twice with dielectric-dependent PBE0, 6 runs (104 atoms): 169 to 601 s each on 16 vCPUs (AMD EPYC, Intel Xeon).", "melt and quench of the insulator on the channel with PET-MAD, 10 runs (262 atoms): 1,198 to 1,635 s each on 16 vCPUs (AMD EPYC).", "r²SCAN relaxation of the stack in our DFT code, 10 runs (262 atoms): 307 to 799 s each on 16 vCPUs (AMD EPYC, Intel Xeon)."]}